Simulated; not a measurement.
{"formula": "AgCl", "space_group": "Fm-3m", "property": "relaxed structure and ground state", "method": {"name": "optB86b-vdW", "program": "VASP 6.6.1", "in_general": "The crystal is relaxed with density functional theory in VASP, a plane-wave PAW code, using optB86b-vdW, a nonlocal van der Waals functional, with spin. DFT starts from a learned potential's guess (PET-MAD or PET-OMat) where that lies near the starting structure, and from the starting structure too where the guess goes far. A few collinear magnetic orders are tried wherever a moment survives, and the relaxation keeps the starting symmetry unless such an order lowers it. All this is at 0 K, for perfectly ordered crystals, without zero-point energy, spin–orbit coupling or a Hubbard U. VASP gives the energies, forces and stresses, and our own optimiser moves the atoms and the cell, with the stress corrected for the finite cutoff."}, "structure": {"cell": {"a": 5.52}, "sites": [["Ag", "4a", 0, 0, 0], ["Cl", "4b", 0.5, 0.5, 0.5]], "relaxed_in": "optB86b-vdW", "starting_structure": "a measured one from the Crystallography Open Database", "before_relaxation": {"space_group": "Fm-3m", "cell": {"a": 5.546}, "sites": [["Ag", "4a", 0, 0, 0], ["Cl", "4b", 0.5, 0.5, 0.5]]}}, "values": {"volume_Å3_per_atom": 21.03, "density_g_per_cm3": 5.66, "formation_energy_eV_per_atom": -0.549, "band_gap_eV": 0.86, "least_direct_gap_eV": 2.99, "magnetic_order": "none"}, "measured": ["Measured at an unlisted temperature: a = 5.546 Å (Hull and Keen, Physical Review B, 1999; COD 9011666). The relaxed volume is 1.4% smaller."], "notes_on_the_results": {"notes": ["Relaxed AgCl: space group Fm-3m, 2 atoms in the primitive cell, 21.03 Å³ per atom, 5.66 g/cm³", "Neighbours: Ag has 6 Cl at 2.76 Å [AgCl₆ octahedron]. Cl has 6 Ag at 2.76 Å. The shortest Ag–Ag distance is 3.90 Å.", "Formation energy: −0.549 eV per atom, from fcc Ag (space group Fm-3m) and Cl₂ molecules.", "Magnetism: no moments. No lower state came from starting with parallel or opposed spins.", "Band gap (optB86b-vdW): 0.86 eV, indirect, from L to Γ. The least direct gap is 2.99 eV, at a point near k = (0.11, 0.11, 0). Here k is in the reciprocal axes of the conventional cell."]}, "run_times": {"this_calculation": ["VASP, optB86b-vdW single point, 5 runs: from 10 s (2 atoms, 128 k-points, light settings) to 22 s (4 atoms, 64 k-points, spin-polarised, light settings) on 16 vCPUs, summing to 71 s.", "The learned potential PET-OMat, finite-difference Hessian to precondition DFT's relaxation (2 atoms): 8 s on 4 vCPUs (AMD EPYC).", "VASP, optB86b-vdW relaxation (2 atoms, 5×5×5 k-mesh, 3 steps): 21 s on 16 vCPUs (Intel Xeon).", "VASP, optB86b-vdW single point with band energies (2 atoms, 8×8×8 k-mesh, bands at 131 k-points): 29 s on 16 vCPUs (AMD EPYC).", "Together these used 33 vCPU-minutes."]}}